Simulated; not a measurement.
{"formula": "CsRb2ZnH5", "space_group": "I4/mcm", "property": "Bader charges", "method": {"name": "r²SCAN, with Bader's analysis of the density", "program": "our DFT code", "known_error": "In our tests on over 100 crystals, our DFT code's and VASP's mean charges of an element differed by 0.01 e in the median, and by about 0.3 e at most, in perchlorates, where our DFT code's match a calculation with all the electrons."}, "notes": ["Sites are numbered by element in the order of the structure's list, and are given only where an element's atoms differ by 0.05 e or more.", "A Bader charge is not an oxidation state: in a salt it's usually smaller, and in an alloy it also counts how the atoms share the space.", "Our own script averages the atoms' charges, and gives any maximum of the density on a bond between two like atoms of a non-metal or metalloid to those atoms.", "The remaining notes are on the crystal's structure and ground state.", "The gap in r²SCAN is typically 20 to 30% too narrow, by our tests."], "values": {"mean_charges_e": {"Cs": 0.78, "Rb": 0.8, "Zn": 0.6, "H": -0.6}, "charges_of_unlike_sites_e": {"H1": -0.76, "H2": -0.56}, "mean_basin_volumes_Å3": {"Cs": 38.5, "Rb": 29.2, "Zn": 17.5, "H": 14.6}}, "structure": {"cell": {"a": 7.938, "c": 11.892}, "sites": [["Cs", "4a", 0, 0, 0.25], ["Rb", "8h", 0.1782, 0.6782, 0], ["Zn", "4b", 0, 0.5, 0.25], ["H", "4c", 0, 0, 0], ["H", "16l", 0.1179, 0.6179, 0.3337]], "relaxed_in": "r²SCAN", "starting_structure": "a calculated one from the Alexandria database"}, "ground_state": {"method": "r²SCAN", "program": "our DFT code", "energy_above_hull_meV_per_atom": 2, "magnetic_order": "none"}, "run_times": {"this_property": ["Our DFT code, r²SCAN single point with Bader charges (18 atoms, 5×5×5 k-mesh): 19 s on 4 vCPUs (Intel Xeon)."]}}